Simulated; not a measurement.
{"formula": "CdC10N2H8I2", "space_group": "Cmmm", "property": "one free layer's structure and bands, and the energy to peel it off the crystal", "method": {"name": "r²SCAN+rVV10, with HSE06 for the gap that is marked so", "program": "dft", "known_error": "In our tests its exfoliation energies lay within the wide scatter of measurements for three crystals and 35% under the one measurement for a fourth, the gaps of 11 monolayers were on average a fifth narrower than tunnelling spectra give on a substrate (which itself narrows them), and the ionisation energies of three dichalcogenides were within 0.15 eV of the usual values on a substrate, so that with the narrow gaps their affinities came out 0.4 to 0.6 eV too large, while wide-gap BN's ionisation energy was 1.5 eV too small. Those tests were all without HSE06."}, "notes": ["X lies along the layer's a, and Y along its b.", "The layer's other figures leave out spin–orbit coupling.", "The shortest contact between the crystal's layers is H–H.", "The layer was relaxed with about 14 Å of vacuum between its images, keeping its symmetry, and wasn't tested for distortions or unstable vibrations. Its cell is converged to about 0.3% by its stress, with any steps made between relaxations in fixed cells.", "The space group and the ground state are the bulk crystal's, as are the sizes of the errors in the later notes, though their warnings about the method hold for the layer too.", "The remaining notes are on the crystal's structure and ground state.", "The gap in r²SCAN+rVV10 is typically 20 to 30% too narrow, by our tests.", "With spin–orbit coupling a gap in r²SCAN+rVV10 is usually too narrow, so it needn't be nearer the real one than the gap without."], "caution": "Some of these results are doubtful; see the notes after them.", "structure": {"free_layer": {"layer_group_in_its_standard_setting": "pmmm", "cell": {"a": 4.137, "b": 11.865, "gamma": 90.0}, "columns": ["element", "x", "y", "height_Å"], "atoms": [["N", 0.0, 0.2012, 0.0], ["N", 0.0, 0.7988, 0.0], ["H", 0.0, 0.416, -2.156], ["H", 0.0, 0.584, -2.156], ["H", 0.0, 0.209, -2.054], ["H", 0.0, 0.791, -2.054], ["H", 0.0, 0.209, 2.054], ["H", 0.0, 0.791, 2.054], ["H", 0.0, 0.416, 2.156], ["H", 0.0, 0.584, 2.156], ["Cd", 0.0, 0.0, 0.0], ["C", 0.0, 0.3755, -1.189], ["C", 0.0, 0.6245, -1.189], ["C", 0.0, 0.2589, -1.145], ["C", 0.0, 0.7411, -1.145], ["C", 0.0, 0.4376, 0.0], ["C", 0.0, 0.5624, 0.0], ["C", 0.0, 0.2589, 1.145], ["C", 0.0, 0.7411, 1.145], ["C", 0.0, 0.3755, 1.189], ["C", 0.0, 0.6245, 1.189], ["I", 0.5, 0.0, -2.133], ["I", 0.5, 0.0, 2.133]], "relaxed_in": "r²SCAN+rVV10"}, "bulk_crystal": {"cell": {"a": 11.78, "b": 13.044, "c": 4.134}, "sites": [["N", "4g", 0.1993, 0, 0], ["H", "8p", 0.0841, 0.3344, 0], ["H", "8p", 0.2077, 0.1576, 0], ["Cd", "2a", 0, 0, 0], ["C", "4g", 0.4373, 0, 0], ["C", "8p", 0.1249, 0.4087, 0], ["C", "8p", 0.2422, 0.4122, 0], ["I", "4j", 0, 0.1659, 0.5]], "relaxed_in": "r²SCAN+rVV10", "starting_structure": "a measured one from the Crystallography Open Database"}}, "values": {"exfoliation_energy_meV_per_Å2": 15.4, "exfoliation_energy_meV_per_atom": 33, "layer_band_gap_eV": 1.28, "layer_gap_is_direct": false, "layer_least_direct_gap_eV": 1.72, "layer_valence_top_at": "Y", "layer_conduction_bottom_at": "S", "layer_band_gap_hse06_eV": 1.93, "layer_band_gap_with_spin_orbit_eV": 1.19, "layer_ionisation_energy_eV": 5.05, "layer_electron_affinity_eV": 3.77, "layer_magnetic_order": "none", "layer_thickness_between_outermost_nuclei_Å": 4.31, "layer_strain_when_freed_percent": {"least": 0.1, "greatest": 0.7}, "layer_spacing_in_the_crystal_Å": 6.52, "shortest_contact_between_layers_Å": 2.61}, "ground_state": {"method": "r²SCAN+rVV10", "program": "dft", "energy_above_hull_meV_per_atom": 194, "magnetic_order": "none"}, "notes_on_the_results": {"notes": ["Where the edges lie is less sure than the gap, since other valleys may come close.", "In HSE06, by the DFT code, at the same positions and without spin–orbit coupling, the layer's gap is 1.93 eV, indirect by 0.46 eV. The crystal's gap in HSE06 is 2.54 eV.", "In the DFT code's r²SCAN+rVV10, the layer's gap is 1.19 eV with spin–orbit coupling and 1.28 eV without."]}, "run_times": {"this_property": ["r²SCAN+rVV10 single point, 5 runs (23 atoms): from 19 s (60 k-points) to 31 s (12 k-points, cell with vacuum) on 4 vCPUs (AMD EPYC), summing to 2.0 min.", "r²SCAN+rVV10 single point, 4 runs (23 atoms, 60 k-points): 7 to 9 s each on 16 vCPUs (AMD EPYC), summing to 32 s.", "r²SCAN+rVV10 relaxation in a fixed cell, 5 runs (23 atoms): from 9 s (12 k-points, cell with vacuum, 5 steps) to 16 s (12 k-points, cell with vacuum, 6 steps) on 16 vCPUs (AMD EPYC), summing to 63 s.", "r²SCAN+rVV10 single point with band energies, 4 runs (23 atoms, 12 k-points, cell with vacuum): from 12 s (bands at 33 k-points) to 19 s (bands at 36 k-points) on 16 vCPUs (AMD EPYC), summing to 59 s.", "HSE06 single point with band energies (23 atoms, 10 k-points, bands at 4 k-points, cell with vacuum): 23 s on 32 vCPUs (AMD EPYC).", "HSE06 single point with band energies (23 atoms, 32 k-points, bands at 2 k-points): 23 s on 16 vCPUs (AMD EPYC).", "r²SCAN+rVV10+SOC single point with band energies (23 atoms, 8 k-points, bands at 12 k-points, cell with vacuum): 44 s on 16 vCPUs (AMD EPYC).", "Together these used 79 vCPU-minutes."]}}